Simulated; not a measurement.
{"material": "Cu(001) on NaTaO₃(010) (orthorhombic perovskite structure)", "family": "metal films on oxides and halides", "design": {"metal": "Cu(001)", "substrate": "NaTaO3(010)"}, "interface": "Cu(001) on NaTaO₃(010) (orthorhombic perovskite structure)", "metal_structure": "fcc", "model": "A clean film on a clean face, at 0 K. It is strained to a common cell with at least six of its atoms to a layer, and never to a smaller one or a multiple of that, even where the two lattices match, so it usually meets the face at many different sites. The work of adhesion is the work to part them, or twice the metal's surface energy if that is less. The contact angle follows from it by the Young–Dupré equation.", "method": "r²SCAN+rVV10 with PAW at 450 eV, in the DFT code. The learned potential PET-MAD searched for the face's reconstruction and the film's placing, and DFT relaxed the lowest that it found, with the ceramic's lower half held and the film's outer layers rigid. There is no dipole correction. The ceramic's surface energy is that of the lowest reconstruction that PET-MAD found in short searches of the face's smallest cell and of larger ones, by r²SCAN+rVV10, with its own PAW datasets and a smooth cutoff centred on 540 eV. It was relaxed on the slab's top, and the underside's share was taken off, so that the value is for a slab with it on both faces. A longer search might lower it. Each material's crystal, the ceramic's surface energy, the metal's and an insulator's band edges were calculated once beforehand, and aren't among this design's timed runs. The crystals and edges are from the DFT code, and a surface energy whose method isn't given above is from the DFT code.", "check_against_measurements": {"summary": "The work of adhesion was compared with published wetting, mostly read at second hand (Harding 1970, Ogino 1973, Li 1992, Gladkikh 2015, and others). Nearly all is of liquid drops, whose works were divided by 0.78, the median ratio of the liquids' measured tensions to the calculated surface energies. On 46 pairs, changes were 0.73 J/m² off, against 0.84 for predicting none, but changes of substrate alone were no better than predicting none, and Fe, Co and Ni on silica came out about 1 J/m² too low. So the least change is supported only for a change of metal. A single contact angle, fitted to all pairs, does better, at 0.60. Pairs that reacted in the laboratory were left out, though some are allowed here, such as Ti on MgO. The angle was not scored, and the height and the barrier are unchecked. Three pairs that were found later, on Y₂O₃ and BaTiO₃, were missed by 0.4 to 0.6 J/m², and leave those figures nearly as they are. Only 16 of the listed crystals were compared, so the rest are unchecked, as are films of Sb, Bi and compounds.", "properties": {"work of adhesion": {"bar": "missed, with an error in a change of 0.73 J/m² where at most 0.45 was allowed, and 73% of signs right where 80% were needed", "least_change_taken_as_resolved": "0.8 J/m²"}}, "failed": {"a work of adhesion's change between two substrates": "an error in a change of 0.68 J/m², against a bar of 0.45 and 0.60 for predicting no change"}}, "warnings": ["This face is polar, so half of its outermost plane was moved to the slab's other side. A real one may be compensated otherwise.", "There is no Hubbard U, and no spin unless the metal is a magnet, so electrons that pass to the oxide's cations are poorly described."], "caution": "Some of these results are doubtful; see the notes after them.", "work_of_adhesion_J_per_m2": null, "work_to_part_J_per_m2": null, "work_to_part_before_sides_relax_J_per_m2": null, "work_to_part_by_PET_MAD_J_per_m2": null, "given_back_as_sides_relax_J_per_m2": null, "contact_angle_degrees": null, "metal_surface_energy_J_per_m2": 2.02, "ceramic_surface_energy_mean_of_both_faces_J_per_m2": 1.21, "first_layer_above_highest_ceramic_atom_angstrom": 2.17, "first_layer_to_nearest_ceramic_atom": {"Cu–Ta": {"least_angstrom": 3.41, "mean_angstrom": 4.04, "film_atoms": 9, "film_atoms_near_the_least": 4, "near_means_within_angstrom": 0.35}, "Cu–O": {"least_angstrom": 2.14, "mean_angstrom": 2.76, "film_atoms": 9, "film_atoms_near_the_least": 4, "near_means_within_angstrom": 0.35}, "Cu–Na": {"least_angstrom": 2.51, "mean_angstrom": 3.05, "film_atoms": 9, "film_atoms_near_the_least": 3, "near_means_within_angstrom": 0.35}}, "in_the_top_angstrom_of_a_cell_of_the_bare_face": "1 Na and 2 O, for the reconstruction under the film", "area_angstrom2": 59.8, "film_principal_strains": [0.0304, 0.0175], "angle_as_laid_between_film_shortest_in_plane_bond_and_face_shortest_repeat_degrees": 45.4, "k_mesh": [3, 3, 1], "electron_barrier_with_HSE06_edges_eV": null, "ceramic_HSE06_gap_on_its_mesh_eV": 4.28, "barrier_range_over_the_middle_atoms_eV": null, "barrier_definition": "The bulk's HSE06 conduction edge, lined up on the electrostatic potential at the slab's middle atoms, less the slab's r²SCAN+rVV10 Fermi level. The range is the span of those atoms' line-ups. That span is between single sites of a thin, relaxed slab, and isn't the mean's error. In 173 test designs the innermost atoms alone moved the mean by at most about 0.25 eV.", "bulk_HSE06_and_r2SCAN_edges_seconds_on_16_CPUs": 293, "crystals": ["NaTaO₃ is indexed in Pnma, with a = 5.504 Å, b = 7.742 Å, c = 5.435 Å, as DFT relaxed it. It started from the Crystallography Open Database's entry 2310716, which PET-MAD relaxed first."], "structure_relaxed_by_PET_MAD": {"cell_angstrom": [[5.435, 5.504, 0.0], [-5.435, 5.504, 0.0], [0.0, 0.0, 33.769]], "elements": ["Ta", "Ta", "O", "O", "O", "O", "Na", "Na", "Na", "Na", "O", "O", "O", "O", "O", "O", "O", "O", "Ta", "Ta", "Ta", "Ta", "O", "O", "O", "O", "Na", "Na", "Na", "Na", "O", "O", "O", "O", "O", "O", "O", "O", "Ta", "Ta", "Ta", "Ta", "O", "O", "O", "O", "Na", "Na", "Na", "Na", "O", "O", "O", "O", "O", "O", "O", "O", "Ta", "Ta", "Ta", "Ta", "O", "O", "O", "O", "Na", "Na", "Na", "Na", "O", "O", "O", "O", "O", "O", "O", "O", "Ta", "Ta", "Cu", "Cu", "Cu", "Cu", "Cu", "Cu", "Cu", "Cu", "Cu", "Cu", "Cu", "Cu", "Cu", "Cu", "Cu", "Cu", "Cu", "Cu", "Cu", "Cu", "Cu", "Cu", "Cu", "Cu", "Cu", "Cu", "Cu", "Cu", "Cu", "Cu", "Cu", "Cu", "Cu", "Cu", "Cu", "Cu"], "positions_angstrom": [[1.242, 9.533, 6.962], [1.242, 4.029, 6.962], [-3.243, 5.152, 5.887], [2.192, 5.152, 5.887], [0.294, 2.871, 5.948], [0.294, 8.375, 5.948], [3.816, 6.709, 6.636], [-1.618, 6.709, 6.636], [-1.484, 3.98, 5.5], [-1.484, 9.484, 5.5], [-0.201, 5.275, 7.498], [-0.201, 10.779, 7.498], [2.85, 2.97, 7.484], [-2.585, 2.97, 7.484], [1.143, 3.884, 9.1], [1.143, 9.388, 9.1], [-3.81, 6.637, 9.268], [1.625, 6.637, 9.268], [0.058, 0.085, 9.435], [0.058, 5.589, 9.435], [-2.64, 8.314, 9.454], [-2.64, 2.81, 9.454], [-1.131, 7.083, 9.598], [-1.131, 1.579, 9.598], [3.91, 4.309, 9.819], [-1.525, 4.309, 9.819], [-2.691, 5.666, 11.366], [2.743, 5.666, 11.366], [-0.018, 8.448, 11.358], [-0.018, 2.945, 11.358], [0.402, 5.394, 11.372], [-5.033, 5.394, 11.372], [2.32, 2.685, 11.369], [2.32, 8.188, 11.369], [3.858, 4.342, 13.015], [-1.576, 4.342, 13.015], [-1.141, 7.094, 13.015], [-1.141, 1.59, 13.015], [2.717, 2.752, 13.304], [-2.717, 2.752, 13.304], [0.0, 0.0, 13.304], [-0.0, 5.504, 13.304], [-3.873, 6.68, 13.646], [1.571, 6.682, 13.641], [1.149, 3.927, 13.614], [1.154, 9.431, 13.618], [2.688, 5.323, 15.246], [-2.736, 5.323, 15.254], [0.038, 2.594, 15.242], [0.027, 8.123, 15.242], [-0.391, 5.592, 15.268], [5.01, 5.55, 15.277], [-2.324, 8.364, 15.265], [-2.292, 2.871, 15.28], [1.182, 3.963, 16.838], [1.192, 9.449, 16.832], [-3.872, 6.658, 17.023], [1.608, 6.702, 17.057], [-5.385, 5.431, 17.166], [0.086, 5.508, 17.151], [-2.704, 8.163, 17.165], [2.806, 8.204, 17.194], [-1.115, 7.129, 17.383], [-1.097, 1.608, 17.43], [3.845, 4.333, 17.575], [-1.565, 4.417, 17.556], [-4.126, 4.121, 20.78], [1.298, 4.126, 20.714], [1.471, 6.873, 20.165], [1.028, 1.45, 20.16], [0.158, 5.324, 19.158], [0.135, 10.672, 19.159], [2.485, 2.922, 19.149], [-2.88, 3.068, 19.163], [3.211, 5.14, 20.81], [-2.463, 5.594, 20.64], [-0.443, 8.294, 20.681], [-0.678, 3.285, 20.888], [4.052, 4.003, 19.66], [-1.494, 4.394, 19.664], [4.866, 9.585, 22.897], [6.74, 7.848, 23.115], [3.025, 11.492, 22.766], [2.99, 7.83, 23.111], [4.956, 6.041, 23.113], [1.258, 9.698, 23.302], [6.65, 11.524, 23.11], [8.516, 9.785, 22.932], [4.922, 13.399, 22.759], [4.8, 11.518, 24.626], [6.686, 9.69, 24.71], [8.592, 7.856, 24.631], [3.143, 9.711, 24.736], [4.88, 7.872, 24.75], [6.771, 6.063, 24.765], [1.177, 7.816, 24.757], [3.069, 6.007, 24.751], [4.815, 4.164, 24.743], [4.882, 9.692, 26.489], [6.693, 7.857, 26.489], [3.07, 11.526, 26.489], [3.07, 7.857, 26.489], [4.882, 6.022, 26.489], [1.258, 9.692, 26.489], [6.693, 11.526, 26.489], [8.505, 9.692, 26.489], [4.882, 13.361, 26.489], [4.882, 11.526, 28.269], [6.693, 9.692, 28.269], [8.505, 7.857, 28.269], [3.07, 9.692, 28.269], [4.882, 7.857, 28.269], [6.693, 6.022, 28.269], [1.258, 7.857, 28.269], [3.07, 6.022, 28.269], [4.882, 4.188, 28.269]]}, "structure_relaxed_by_DFT": {"cell_angstrom": [[5.435, 5.504, 0.0], [-5.435, 5.504, 0.0], [0.0, 0.0, 33.769]], "elements": ["Ta", "Ta", "O", "O", "O", "O", "Na", "Na", "Na", "Na", "O", "O", "O", "O", "O", "O", "O", "O", "Ta", "Ta", "Ta", "Ta", "O", "O", "O", "O", "Na", "Na", "Na", "Na", "O", "O", "O", "O", "O", "O", "O", "O", "Ta", "Ta", "Ta", "Ta", "O", "O", "O", "O", "Na", "Na", "Na", "Na", "O", "O", "O", "O", "O", "O", "O", "O", "Ta", "Ta", "Ta", "Ta", "O", "O", "O", "O", "Na", "Na", "Na", "Na", "O", "O", "O", "O", "O", "O", "O", "O", "Ta", "Ta", "Cu", "Cu", "Cu", "Cu", "Cu", "Cu", "Cu", "Cu", "Cu", "Cu", "Cu", "Cu", "Cu", "Cu", "Cu", "Cu", "Cu", "Cu", "Cu", "Cu", "Cu", "Cu", "Cu", "Cu", "Cu", "Cu", "Cu", "Cu", "Cu", "Cu", "Cu", "Cu", "Cu", "Cu", "Cu", "Cu"], "positions_angstrom": [[1.242, 9.533, 6.962], [1.242, 4.029, 6.962], [-3.243, 5.152, 5.887], [2.192, 5.152, 5.887], [0.294, 2.871, 5.948], [0.294, 8.375, 5.948], [3.816, 6.709, 6.636], [-1.618, 6.709, 6.636], [-1.484, 3.98, 5.5], [-1.484, 9.484, 5.5], [-0.201, 5.275, 7.498], [-0.201, 10.779, 7.498], [2.85, 2.97, 7.484], [-2.585, 2.97, 7.484], [1.143, 3.884, 9.1], [1.143, 9.388, 9.1], [-3.81, 6.637, 9.268], [1.625, 6.637, 9.268], [0.058, 0.085, 9.435], [0.058, 5.589, 9.435], [-2.64, 8.314, 9.454], [-2.64, 2.81, 9.454], [-1.131, 7.083, 9.598], [-1.131, 1.579, 9.598], [3.91, 4.309, 9.819], [-1.525, 4.309, 9.819], [-2.691, 5.666, 11.366], [2.743, 5.666, 11.366], [-0.018, 8.448, 11.358], [-0.018, 2.945, 11.358], [0.402, 5.394, 11.372], [-5.033, 5.394, 11.372], [2.32, 2.685, 11.369], [2.32, 8.188, 11.369], [3.858, 4.342, 13.015], [-1.576, 4.342, 13.015], [-1.141, 7.094, 13.015], [-1.141, 1.59, 13.015], [2.717, 2.752, 13.304], [-2.717, 2.752, 13.304], [0.0, 0.0, 13.304], [0.0, 5.504, 13.304], [-3.865, 6.67, 13.632], [1.577, 6.672, 13.627], [1.141, 3.916, 13.587], [1.146, 9.42, 13.59], [2.691, 5.31, 15.232], [-2.732, 5.309, 15.238], [0.036, 2.591, 15.229], [0.021, 8.119, 15.229], [-0.389, 5.583, 15.246], [5.012, 5.543, 15.248], [-2.321, 8.375, 15.239], [-2.289, 2.882, 15.251], [1.194, 3.964, 16.8], [1.205, 9.453, 16.79], [-3.866, 6.661, 16.964], [1.615, 6.702, 17.009], [-5.378, 5.436, 17.151], [0.096, 5.505, 17.145], [-2.705, 8.161, 17.154], [2.799, 8.206, 17.178], [-1.105, 7.131, 17.339], [-1.087, 1.611, 17.379], [3.861, 4.331, 17.531], [-1.549, 4.409, 17.522], [-4.122, 4.122, 20.77], [1.308, 4.136, 20.74], [1.484, 6.878, 20.214], [1.034, 1.454, 20.208], [0.171, 5.342, 19.13], [0.159, 10.692, 19.12], [2.489, 2.918, 19.113], [-2.88, 3.054, 19.124], [3.202, 5.178, 20.732], [-2.453, 5.566, 20.63], [-0.459, 8.344, 20.676], [-0.665, 3.278, 20.839], [4.051, 4.031, 19.626], [-1.485, 4.386, 19.639], [4.885, 9.598, 22.91], [6.727, 7.834, 23.101], [3.018, 11.492, 22.78], [2.993, 7.837, 23.092], [4.939, 6.025, 23.095], [1.254, 9.694, 23.279], [6.66, 11.526, 23.092], [8.489, 9.745, 22.983], [4.928, 13.397, 22.763], [4.812, 11.52, 24.61], [6.675, 9.686, 24.7], [8.575, 7.841, 24.624], [3.136, 9.709, 24.71], [4.867, 7.86, 24.725], [6.747, 6.052, 24.748], [1.192, 7.816, 24.741], [3.073, 6.013, 24.73], [4.819, 4.159, 24.724], [4.878, 9.687, 26.445], [6.69, 7.852, 26.445], [3.067, 11.522, 26.445], [3.067, 7.852, 26.445], [4.878, 6.018, 26.445], [1.255, 9.687, 26.445], [6.69, 11.522, 26.445], [8.501, 9.687, 26.445], [4.878, 13.356, 26.445], [4.878, 11.522, 28.225], [6.69, 9.687, 28.225], [8.501, 7.852, 28.225], [3.067, 9.687, 28.225], [4.878, 7.852, 28.225], [6.69, 6.018, 28.225], [1.255, 7.852, 28.225], [3.067, 6.018, 28.225], [4.878, 4.183, 28.225]]}, "notes_on_the_results": {"warnings": ["The film wasn't laid on the reconstruction whose surface energy is given, but on a costlier one. On the lower one its height, its structure and any barrier could differ a good deal."], "why_null": "Values of work_of_adhesion_J_per_m2, work_to_part_J_per_m2, work_to_part_before_sides_relax_J_per_m2, work_to_part_by_PET_MAD_J_per_m2, given_back_as_sides_relax_J_per_m2, contact_angle_degrees, electron_barrier_with_HSE06_edges_eV and barrier_range_over_the_middle_atoms_eV that aren't known to be sound are left out."}, "run_times": ["search of a film's placings with PET-MAD (116 atoms): 106 s on 16 vCPUs (AMD EPYC).", "r²SCAN+rVV10 relaxation of a slab, 5 runs (36 to 116 atoms): 58 to 247 s each on 16 vCPUs (Intel Xeon).", "r²SCAN+rVV10 levels of a slab (116 atoms): 121 s on 16 vCPUs (Intel Xeon)."]}